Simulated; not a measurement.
{"formula": "Rb2Zn2OS2", "space_group": "C2/m", "property": "electric field gradients and quadrupole couplings", "method": {"name": "r²SCAN", "program": "dft", "known_error": "In our tests on 74 crystals, 83 quadrupole couplings of various elements lay typically 10% from the measured ones, and within 25% four times in five, though small ones can be far off."}, "notes": ["The gradients are for atoms at rest. Vzz is the tensor's principal value of largest size. A coupling is the size of eQVzz/h, for the isotope's tabulated quadrupole moment Q (Stone, IAEA, INDC(NDS)-0833, 2021).", "The remaining notes are on the crystal's structure and ground state.", "The gap in r²SCAN is typically 20 to 30% too narrow, by our tests."], "caution": "Some of these results are doubtful; see the notes after them.", "structure": {"cell": {"a": 12.034, "b": 3.921, "c": 7.642, "beta": 121.25}, "sites": [["Rb", "4i", 0.445, 0, 0.685], ["Zn", "4i", 0.1746, 0, 0.0655], ["O", "2a", 0, 0, 0], ["S", "4i", 0.2017, 0, 0.767]], "relaxed_in": "r²SCAN", "starting_structure": "a calculated one from the Alexandria database"}, "values": {"sites": {"Rb": {"Vzz_1e21_V_per_m2": -2.3, "asymmetry": 0.94, "isotope": "87Rb", "quadrupole_coupling_size_MHz": 7.42, "highest_NQR_line_MHz": 4.22}, "Zn": {"Vzz_1e21_V_per_m2": -5.89, "asymmetry": 0.62, "Vzz_axis": "towards a neighbouring O", "isotope": "67Zn", "quadrupole_coupling_size_MHz": 17.4, "highest_NQR_line_MHz": 4.9}, "O": {"Vzz_1e21_V_per_m2": 10.3, "asymmetry": 0.15, "isotope": "17O", "quadrupole_coupling_size_MHz": 6.38, "highest_NQR_line_MHz": 1.9}, "S": {"Vzz_1e21_V_per_m2": 3.75, "asymmetry": 0.62, "isotope": "33S", "quadrupole_coupling_size_MHz": 6.3, "highest_NQR_line_MHz": 3.35}}}, "ground_state": {"method": "r²SCAN", "program": "dft", "energy_above_hull_meV_per_atom": 27, "magnetic_order": "none"}, "notes_on_the_results": {"notes": ["Where the asymmetry is near 1, Vzz's sign and axis say little."]}, "run_times": {"this_property": ["r²SCAN single point with electric field gradients (7 atoms, 240 k-points): 19 s on 4 vCPUs (Intel Xeon)."]}}